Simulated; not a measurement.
{"formula": "Y3Al5O12", "space_group": "Ia-3d", "property": "point defect", "of": {"defect": "O vacancy"}, "method": {"name": "DD-RSH-CAM supercell at one k-point, with the atoms relaxed from where r²SCAN left them after a search in PBEsol, and corrected for its size, with r²SCAN's changes of energy in a larger supercell of 160 atoms", "program": "VASP 6.6.1, with our DFT code for the band gap and the permittivities, and pydefect 0.10.1 for the correction", "known_error": "Seven anion vacancies' levels were 0.2 eV from measured ones on average; those tests had no larger supercell and no relaxation in the hybrid."}, "notes": ["Charges from +2 to 0 were calculated, in a supercell of 80 atoms whose images lie 10.4 Å apart. There, at one mean-value k-point, away from Γ, VASP relaxed eight defect structures with PBEsol, and then, with r²SCAN, the best at each charge that the defect held. A relaxation stops, often at its first step in the second functional, once it is predicted to gain under 4 meV more in the first or 8 meV in the second, and that gain is counted. One that runs out of steps may have up to 50 meV left. The size correction (after Kumagai and Oba) uses a static permittivity of 11.1.", "Only the nearest neighbours are listed, so longer bonds may be left out.", "In our tests on nine oxides of Zn, Cd or main-group metals, DD-RSH-CAM's gap was always wider than the measured one, by 0.7 eV on average. So this gap may be too wide, and levels may lie nearer one edge or both than is given.", "The remaining notes are on the crystal's structure and ground state.", "The gap in r²SCAN is typically 20 to 30% too narrow, by our tests."], "caution": "Some of these results are doubtful; see the notes after them.", "structure": {"cell": {"a": 12.01}, "sites": [["Y", "24c", 0.125, 0, 0.25], ["Al", "16a", 0, 0, 0], ["Al", "24d", 0.375, 0, 0.25], ["O", "96h", 0.0307, 0.0504, 0.6489]], "relaxed_in": "r²SCAN", "starting_structure": "a measured one from the Crystallography Open Database"}, "values": {"host_band_gap_eV": 8.15, "stable_charges": [2, 1, 0], "further_charges_may_be_stable": true, "transition_levels": [{"charges": "+2/+1", "above_valence_band_eV": 4.9, "below_conduction_band_eV": 3.25}, {"charges": "+1/0", "above_valence_band_eV": 5.2, "below_conduction_band_eV": 2.94}], "capture_of_a_carrier": {"charge_before": 1, "captures": "hole", "zero_phonon_line_eV": 4.9, "relaxation_energy_eV": 2.05, "mean_phonon_energy_meV": 54, "huang_rhys_factor": 37.8, "classical_barrier_to_nonradiative_capture_eV": 0.98, "emission_peak_if_radiative_eV": 2.84, "emission_width_at_300_K_eV": 0.89}}, "ground_state": {"method": "r²SCAN", "program": "our DFT code", "energy_above_hull_meV_per_atom": 0, "magnetic_order": "none"}, "notes_on_the_results": {"notes": ["VASP then relaxed the perfect cell and three of the defect's structures in DD-RSH-CAM, on the same lattice. The perfect cell's atoms moved by up to 0.02 Å, which gained 0.06 eV, and the defect's structures were given the same moves beforehand. The valence-band top is the perfect cell's highest level, moved by r²SCAN's step from its k-point to the true top. The gap of 8.15 eV is DD-RSH-CAM's by our DFT code on r²SCAN's structure, plus the 0.04 eV by which relaxing widened it at the cell's k-point. DD-RSH-CAM's share of exact exchange falls from 100% at short range to 29% at long range, which is the inverse of the crystal's electronic permittivity, and is half way between at 0.3 Å.", "With r²SCAN, VASP also relaxed the states that are stable or nearly so in a larger supercell, of 160 atoms whose images lie 12.0 Å apart, and corrected them likewise. That changed their energies by −0.12 eV at +2, −0.01 eV at +1 and 0.00 eV at 0. DD-RSH-CAM wasn't run in that cell, and its energies at those charges are given the same changes. A still larger cell might move a level by up to as much again, either way.", "As the Fermi level rises through the gap, the defect's charge goes from +2 to +1, then 0. (+2/+1) lies 4.90 eV above the valence-band top and 3.25 eV below the conduction-band bottom. (+1/0) lies 5.20 eV above the valence-band top and 2.94 eV below the conduction-band bottom. No negative state was found to be stable in the gap.", "Counting from the valence-band top, the study from r²SCAN's energies, in HSE06's gap of 6.3 eV, has (+2/+1) at 3.55 eV; (+1/0) at 3.99 eV. That puts (+2/+1) 2.70 eV and (+1/0) 2.27 eV below HSE06's conduction-band bottom.", "At a charge of +2, one Al atom nearby moves 1.0 Å away from the site, and then has 4 O at 1.70 to 1.96 Å. At a charge of +1, with one unpaired electron and 54% of the atoms' spin on one Al, one Y and one O, its 2 nearest Al (at first 1.76 to 1.93 Å away) move about 0.15 Å outwards. At a charge of 0, its 2 nearest Al (at first 1.76 to 1.93 Å away) move about 0.05 Å inwards.", "The defect's own relaxation in DD-RSH-CAM gained 0.06 eV at +2, 0.02 eV at +1 and 0.02 eV at 0.", "At a charge of +1 the defect can capture a hole from the valence-band top, which frees 4.90 eV. The atoms then move, by 5.6 amu^½ Å in mass-weighted distance, and give 2.05 eV to phonons, so the emission peaks at 2.84 eV. Of that relaxation, 0.49 eV is the correction for the cell's size, mostly for the ions' polarisation beyond it. The motion and its forces are only those within the cell. By the forces that set off that motion, the phonons' mean energy is 54 meV, and so the Huang–Rhys factor is 38. That makes the band 0.79 eV wide at half its height in the cold, and 0.89 eV at 300 K. The two states' parabolas cross 0.98 eV up, which is the classical barrier to capture without light. Any error in DD-RSH-CAM's gap passes into these energies. Stiff modes rule the phonons' mean energy, so the Huang–Rhys factor is a lower bound. This hybrid's light wasn't checked against measurement.", "No run was made at a negative charge, since the search stops where PBEsol shows no level of the defect's own for more electrons, so such a state isn't ruled out."]}, "run_times": {"this_property": ["Our DFT code, r²SCAN DFPT permittivity and Born charges with their ground state (80 atoms, 3×3×3 k-mesh, further k-points of its own for the field's response): 52 s on 16 vCPUs (Intel Xeon).", "Our DFT code, RPA@r²SCAN dielectric matrix at one q-point with its ground state (80 atoms, 1 k-point, 3,614 empty bands, 100 eV screening cutoff): 3.1 min on 16 vCPUs (AMD EPYC).", "Our DFT code, DD-RSH-CAM single point (80 atoms, 2×2×2 k-mesh): 2.1 min on 16 vCPUs (AMD EPYC).", "Our DFT code, DD-RSH-CAM's screened stand-in single point with band energies (80 atoms, 2×2×2 k-mesh, bands at 1 k-point): 2.2 min on 32 vCPUs (AMD EPYC).", "Our DFT code, r²SCAN single point (80 atoms, 3×3×3 k-mesh): 9 s on 16 vCPUs (AMD EPYC).", "Our DFT code, HSE06 single point with band energies (80 atoms, 2×2×2 k-mesh, bands at 1 k-point): 2.5 min on 32 vCPUs (AMD EPYC).", "Our DFT code, r²SCAN single point with band energies (80 atoms, 3×3×3 k-mesh, bands at 4 k-points): 14 s on 16 vCPUs (AMD EPYC).", "Our DFT code, r²SCAN DFPT Γ-point phonons, permittivity and Born charges with their ground state (80 atoms, 3×3×3 k-mesh, further k-points of its own for the field's response): 4.8 min on 16 vCPUs (AMD EPYC).", "pydefect, finite-size charge corrections, 12 runs: 2 s each on 4 vCPUs, summing to 24 s.", "Its runs, timed or not, include those on the perfect crystal, and the semilocal search for the defect's structures."]}}